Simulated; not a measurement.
{"formula": "IrSI", "space_group": "Pmmn", "property": "effective masses", "method": {"name": "r²SCAN+rVV10 without spin–orbit coupling or phonons, as the bare bands' conductivity masses, averaged over each edge's carriers at 300 K", "program": "The DFT code and BoltzTraP2 26.3.1"}, "notes": ["The layers lie in the ab plane.", "A carrier's mass is the harmonic mean over directions.", "The distance to the next band is the least at one k-point, among the states within 0.1 eV of the edge.", "Spin–orbit coupling on its heavy atoms can change the masses markedly.", "Coordinates of k are in the reciprocal axes of the conventional cell.", "The remaining notes are on the crystal's structure and ground state.", "The ground state's two gaps alone don't show whether spin–orbit coupling has inverted the bands."], "caution": "Some of these results are doubtful; see the notes after them.", "values": {"electron_mass_mₑ": 0.4, "electron_masses_by_direction_mₑ": {"along b": 0.14, "along a": 3.4, "along c": 13}, "electron_mass_within_layers_mₑ": 0.27, "electron_density_of_states_mass_mₑ": 3.1, "effective_density_of_conduction_states_at_300_K_per_cm3": 1.4e+20, "conduction_bottom_at": "near k = (0.36, 0, 0.5)", "distance_to_the_next_conduction_band_eV": 0.0, "hole_mass_mₑ": 0.23, "hole_masses_by_direction_mₑ": {"along b": 0.088, "along c": 0.92, "along a": 1.5}, "hole_mass_within_layers_mₑ": 0.17, "hole_density_of_states_mass_mₑ": 0.46, "effective_density_of_valence_states_at_300_K_per_cm3": 8e+18, "valence_top_at": "zone-boundary point k = (0, 0, 0.5)", "distance_to_the_next_valence_band_eV": 0.71}, "structure": {"origin_choice": 2, "cell": {"a": 3.711, "b": 4.594, "c": 8.751}, "sites": [["Ir", "2a", 0.25, 0.25, 0.1161], ["S", "2b", 0.25, 0.75, 0.0535], ["I", "2b", 0.25, 0.75, 0.662]], "relaxed_in": "r²SCAN+rVV10", "starting_structure": "a calculated one from the Alexandria database"}, "ground_state": {"method": "r²SCAN+rVV10", "program": "dft", "energy_above_hull_meV_per_atom": 73, "magnetic_order": "none"}, "notes_on_the_results": {"notes": ["HSE06 puts the conduction bottom at zone-boundary point k = (0.5, 0, 0), so the electrons' masses may differ from these.", "The gap of these bands, 0.20 eV, is well under HSE06's with spin–orbit coupling, 1.01, so a light band's mass is probably too light.", "The remaining notes are on the crystal's structure and ground state.", "In r²SCAN+rVV10, a gap as narrow as this crystal's is often half the real one, or less."], "on_the_method": {"known_error": "These bands' gap is far from HSE06's, which our tests don't cover, and a light band's mass can then be off by a factor of two or more."}}, "run_times": {"this_property": ["r²SCAN+rVV10 single point with band energies (6 atoms, 168 k-points, bands at 75 k-points): 14 s on 4 vCPUs (Intel Xeon).", "r²SCAN+rVV10 single point with band energies, 5 runs (6 atoms, 168 k-points): from 8 s (bands at 244 k-points) to 13 s (bands at 252 k-points) on 16 vCPUs (Intel Xeon), summing to 52 s.", "BoltzTraP2, band interpolation and Boltzmann transport (6 atoms, 4 bands, 719 irreducible k-points): 27 s on 4 vCPUs (AMD EPYC).", "Together these used 17 vCPU-minutes."]}}